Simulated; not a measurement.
{"formula": "LiFePO4", "space_group": "Pnma", "property": "magnetic ground state among collinear orders", "method": {"name": "r²SCAN+U (U = 2.5 eV on Fe)", "program": "dft", "known_error": "On oxides and halides with a U in our tests, it told rightly whether a magnet has a net moment or is an antiferromagnet in 158 of 184, missed measured ordered moments by 0.3 μB on average, and gave an order to 10 of 11 that really have none. Its competing phases and elements may have used one too. Put on one zero, their energies agreed within 0.13 meV per atom in nine of ten, but about one magnetic run in fifty ended in another state."}, "notes": ["The moments are spins alone, and a site's is that within a sphere whose radius is about 0.4 of its atom's shortest bond.", "In our tests on oxides, the gap in r²SCAN with a U missed measured ones by 0.5 eV on average, and was about as often too wide as too narrow."], "caution": "Some of these results are doubtful; see the notes after them.", "structure": {"cell": {"a": 10.318, "b": 6.01, "c": 4.688}, "sites": [["Li", "4a", 0, 0, 0], ["Fe", "4c", 0.2186, 0.25, 0.4717], ["P", "4c", 0.4063, 0.25, 0.9169], ["O", "4c", 0.044, 0.25, 0.7102], ["O", "4c", 0.4051, 0.25, 0.2419], ["O", "8d", 0.1651, 0.5462, 0.2844]], "relaxed_in": "r²SCAN+U (U = 2.5 eV on Fe)", "starting_structure": "a measured one from the Crystallography Open Database"}, "values": {"magnetic_order": "antiferromagnetic", "kind_of_order_is_decided_in_this_method": true, "net_moment_μB_per_formula_unit": 0.0, "site_moments_μB": {"Fe": [3.46, -3.46]}, "list_of_orders": [{"order": "the ground state's order (spins opposed in all of the Fe–Fe pairs at 3.87 Å, all at 5.43 Å and none at 5.56 Å)", "energy_meV_per_magnetic_atom": -12.7}, {"order": "spins opposed in all of the Fe–Fe pairs at 3.87 Å, none at 5.43 Å and all at 5.56 Å", "energy_meV_per_magnetic_atom": -10.3}, {"order": "spins opposed in half of the Fe–Fe pairs at 3.87 Å, half at 5.43 Å and none at 5.56 Å", "energy_meV_per_magnetic_atom": -8.2}, {"order": "spins opposed in half of the Fe–Fe pairs at 3.87 Å, half at 5.43 Å and half at 5.56 Å", "energy_meV_per_magnetic_atom": -8.1}, {"order": "parallel spins", "energy_meV_per_magnetic_atom": 0}]}, "measured": ["The measured magnetic order is antiferromagnetic, at 10 K, by neutron diffraction, on a single crystal (Li et al., arXiv:cond-mat/0508480, 2005).", "The measured ordered moment of its Fe atoms is 4.09 μB (quoted by Yiu et al., arXiv:1608.05761, 2016).", "A real order can be non-collinear, or repeat over a longer distance than any of the few arrangements that are calculated.", "An ordered moment that is measured by neutrons includes the orbital part, and in an antiferromagnet is lowered by zero-point fluctuations of the spins, while a calculated one is the spin within a sphere.", "Measured: saturation moment per atom 0.6286 μB (orthorhombic olivine, single crystal, in a saturating field, 5 K, pulsed-field magnetization)."], "ground_state": {"method": "r²SCAN+U", "program": "dft", "energy_above_hull_meV_per_atom": 0}, "notes_on_the_results": {"notes": ["By their coarse meshes of k-points, the list's energies can be several meV off.", "Spins are opposed in all of the Fe–Fe pairs at 3.87 Å and in none at 4.69 Å. The spins form alternating (010) layers, 3.0 Å apart.", "This is the lowest state found from 14 collinear starts. The list's distances and energies, per Fe, are from rougher runs with fewer k-points, on the structure relaxed from parallel spins. With the full k-points, and relaxed only where that promised a gain, this state lies 12.7 meV per Fe below parallel spins. Relaxing this order promised next to no gain, so its structure is the one to which the parallel start relaxed. The list leaves out further states, from −8.1 up.", "The electrons with a U may settle in several states, and this is the lowest that a search found in this cell."]}}